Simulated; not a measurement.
{"formula": "Sc3RuGa3Si2", "space_group": "P-62m", "property": "plasma frequency and Fermi velocity", "method": {"name": "r²SCAN", "program": "The DFT code and BoltzTraP2 26.3.1", "known_error": "In our tests on 28 metals, its plasma frequencies missed the measured ones by 13% in the median and were mostly too high, most of all in the magnets Fe and FeSn, at 1.7 and 2.6 times the measured."}, "notes": ["BoltzTraP2 interpolated the bands from 126 irreducible k-points. The sums over the Fermi surface are at 300 K, without spin–orbit coupling. The plasma frequency is Drude's, unscreened. All electrons are taken to have one mean free path λ, which isn't calculated. Correlations that make electrons heavier are left out."], "structure": {"cell": {"a": 6.565, "c": 4.072}, "sites": [["Sc", "3f", 0.421, 0, 0], ["Ru", "1a", 0, 0, 0], ["Ga", "3g", 0.7582, 0, 0.5], ["Si", "2d", "1/3", "2/3", 0.5]], "relaxed_in": "r²SCAN", "starting_structure": "a calculated one from the Alexandria database"}, "values": {"plasma_frequency_eV": 2.49, "rms_fermi_velocity_1e5_m_per_s": 4.13, "resistivity_times_mean_free_path_1e-16_ohm_m2": 33.6, "lowest_plasma_frequency_eV": 2.27, "highest_plasma_frequency_eV": 2.88, "resistivity_times_mean_free_path_along_best_axis_1e-16_ohm_m2": 25.0, "resistivity_times_mean_free_path_along_worst_axis_1e-16_ohm_m2": 40.4}, "ground_state": {"method": "r²SCAN", "program": "dft", "energy_above_hull_meV_per_atom": 36, "magnetic_order": "none"}, "notes_on_the_results": {"notes": ["The plasma frequency is 2.27 eV in the ab plane and 2.88 along c, with a root mean square of 2.49. On their own k-mesh, these sums have 0.24 states per eV and atom at the Fermi level.", "The resistivity times λ is 40.4 × 10⁻¹⁶ Ω m² in the ab plane and 25.0 along c, with a harmonic mean of 33.6."]}, "run_times": {"this_property": ["r²SCAN single point with band energies, 2 runs (9 atoms, 360 k-points): 32 s (bands at 56 k-points) and 34 s (bands at 126 k-points) on 4 vCPUs (Intel Xeon).", "r²SCAN single point with band energies (9 atoms, 360 k-points, bands at 320 k-points): 18 s on 16 vCPUs (Intel Xeon).", "BoltzTraP2, band interpolation and Boltzmann transport, 2 runs (9 atoms, 5 bands): 3 s (56 irreducible k-points) and 3 s (126 irreducible k-points) on 4 vCPUs (AMD EPYC).", "Together these used 9.6 vCPU-minutes."]}}